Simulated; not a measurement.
{"formula": "TlBiCo2Cl8", "space_group": "R-3", "property": "relaxed structure and formation energy", "method": {"name": "r²SCAN+U+rVV10 (U = 2.3 eV on Co)", "program": "dft", "known_error": "On oxides and halides with a U in our tests, it missed measured formation enthalpies by 0.03 eV per atom and volumes by 2% on average. Its competing phases and elements may have used any of our builds. Put on one zero, their energies agreed within 0.13 meV per atom in nine of ten, but about one magnetic run in fifty ended in another state."}, "notes": ["A learned potential took the relaxation's first steps, and DFT finished it. No distortion of lower symmetry was looked for, except any that an order of spins or orbitals brings, so the crystal may be unstable against one.", "The values with spin–orbit coupling rest on a further run, with no atom moved and the spins started along c. All the others leave it out. In our tests on four compounds of Pb, formation energies lay 0.12 eV per atom below measured enthalpies on average without the coupling, and 0.03 below with it.", "The hull is built from a list of measured and predicted phases of these elements, in the same method. Most of those were relaxed by a learned potential and then loosely by DFT, which in a few left the potential's cell as it was.", "The energies of the metals with a U, and of O₂, F₂ and Cl₂, each have a shift that is fitted to measured formation enthalpies.", "A label such as Cl1 counts that element's sites, in the structure's order.", "Our list of phases has no other structure of this formula, so none was compared.", "In our tests on five chlorides and bromides, the gap in r²SCAN with a U was up to 1.5 eV too narrow.", "With spin–orbit coupling a gap in r²SCAN+U+rVV10 is usually too narrow, so it needn't be nearer the real one than the gap without.", "r²SCAN+U+rVV10 can choose the wrong magnetic order, or give one to a crystal that really has none."], "caution": "Some of these results are doubtful; see the notes after them.", "values": {"formation_energy_eV_per_atom": -1.05, "energy_above_hull_meV_per_atom": 73, "band_gap_eV": 3.07, "gap_is_direct": true, "least_direct_gap_eV": 3.07, "density_g_per_cm3": 4.29, "volume_Å3_per_atom": 26.28, "magnetic_order": "antiferromagnetic", "kind_of_order_is_decided_in_this_method": true, "net_moment_μB_per_formula_unit": 0.0, "formation_energy_with_spin_orbit_eV_per_atom": -0.997, "band_gap_with_spin_orbit_eV": 2.48, "dimensions_of_bonding": 3, "is_polar": false, "nearest_neighbours_Å": {"Co–Cl": 2.2, "Bi–Cl": 2.72, "Tl–Cl": 3.55}, "neighbours": {"Tl": "12 Cl (6 at 3.55 and 6 at 3.67 Å) [TlCl₁₂ cuboctahedron]", "Bi": "6 Cl at 2.72 Å [BiCl₆ octahedron]", "Co": "4 Cl (1 at 2.20 and 3 at 2.29 Å) [CoCl₄ tetrahedron]", "Cl1": "1 Co at 2.20 Å and 3 Tl at 3.67 Å", "Cl2": "1 Co at 2.29 Å, 1 Bi at 2.72 Å (Co–Cl–Bi 120°) and 1 Tl at 3.55 Å"}, "lowest_mixture_of_other_formulas": [{"formula": "CoCl2", "space_group": "R-3m", "share_of_atoms": 0.5, "formation_energy_eV_per_atom": -1.06, "structure_is_from": "the Materials Project"}, {"formula": "Tl2BiCl5", "space_group": "Pnma", "share_of_atoms": 0.333, "formation_energy_eV_per_atom": -1.206, "structure_is_from": "Alexandria"}, {"formula": "BiCl3", "space_group": "Cmc2_1", "share_of_atoms": 0.167, "formation_energy_eV_per_atom": -1.146, "structure_is_from": "our own calculations"}], "energy_above_that_mixture_meV_per_atom": 73}, "structure": {"cell": {"a": 6.35, "c": 27.091}, "sites": [["Tl", "3a", 0, 0, 0], ["Bi", "3b", 0, 0, 0.5], ["Co", "6c", 0, 0, 0.2534], ["Cl", "6c", 0, 0, 0.3346], ["Cl", "18f", 0.0184, 0.3585, 0.558]], "relaxed_in": "r²SCAN+U+rVV10 (U = 2.3 eV on Co)", "before_relaxation": {"source": "a calculated one from the Alexandria database", "space_group": "R-3", "cell": {"a": 6.471, "c": 28.892}, "sites": [["Tl", "3a", 0, 0, 0], ["Bi", "3b", 0, 0, 0.5], ["Co", "6c", 0, 0, 0.2488], ["Cl", "6c", 0, 0, 0.3244], ["Cl", "18f", 0.0042, 0.3451, 0.5565]]}}, "notes_on_the_results": {"notes": ["The lowest orders that were compared lie within 1 meV per magnetic atom of each other, so in this method the crystal would order only below about 10 K, if at all, unless other pairs of spins couple more strongly.", "Through its 12 Cl, Tl shares edges with 6 Tl and 6 Co, and corners with 6 Bi. Through its 6 Cl, Bi shares corners with 6 Tl and 6 Co. Through its 4 Cl, Co shares edges with 3 Tl, and corners with 3 Bi.", "The formation energy is relative to hcp Tl, rhombohedral Bi, Co's fitted energy and Cl₂'s fitted energy.", "Occupations of the d shells' natural orbitals, out of 1 for each spin, with U = 2.3 eV on Co: Co, majority 1.00 × 2, 0.99 × 3 and minority 0.99 × 2, 0.14, 0.10 × 2.", "The electrons with a U may settle in several states, and this is the lowest that a search found in this cell.", "The band gap is direct, at a point near k = (0.3, 0.33, 0.37). Here k is in the reciprocal axes of the conventional cell."]}, "run_times": {"relaxation_and_ground_state": ["The learned potential PET-OMat, first guess at the structure, which DFT may not use (12 atoms): 7 s on 4 vCPUs (AMD EPYC).", "r²SCAN+U+rVV10 single point, 8 runs (12 atoms, spin-polarised): from 16 s (25 k-points, light settings) to 26 s (32 k-points) on 4 vCPUs (Intel Xeon), summing to 2.6 min.", "r²SCAN+U+rVV10 single point, 6 runs (24 atoms, 16 k-points, spin-polarised, light settings): 9 to 17 s each on 16 vCPUs (Intel Xeon), summing to 83 s.", "r²SCAN+U+rVV10 search for the lowest filling of the orbitals, 2 runs (12 atoms, 16 k-points, spin-polarised, light settings): 52 s to 2.9 min each on 4 vCPUs (Intel Xeon).", "r²SCAN+U+rVV10 relaxation, 3 runs (12 atoms, spin-polarised): from 17 s to 32 s (both of those: 196 k-points, 2 steps) on 16 vCPUs (Intel Xeon), summing to 78 s.", "r²SCAN+U+rVV10 single point (12 atoms, 25 k-points, light settings): 45 s on 4 vCPUs (Intel Xeon).", "r²SCAN+U+rVV10 single point with band energies, 3 runs (12 atoms, 196 k-points, spin-polarised): from 31 s (bands at 51 k-points) to 36 s (bands at 25 k-points) on 16 vCPUs (Intel Xeon), summing to 1.7 min.", "r²SCAN+U+rVV10 single point with band energies (12 atoms, 25 k-points, bands at 12 k-points, spin-polarised): 37 s on 4 vCPUs (Intel Xeon).", "r²SCAN+U+rVV10+SOC single point with band energies, 2 runs (12 atoms, 25 k-points): 31 s (with a search for the band edges over many further k-points) and 32 s (bands at 12 k-points) on 16 vCPUs (Intel Xeon).", "Together these used 2.0 vCPU-hours."]}}